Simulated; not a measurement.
{"series": "AlBrCl3* → AlBrCl2* + Cl*, on the clean faces of conductors", "what_changes": "the face", "about": "These values are gathered from the members' own records, and the series may have further members that aren't given here. A pair of members is compared in the methods that have both. The methods disagree on it if two put it in opposite orders, each by more than any stated margin, and it's otherwise too close to tell if one is within that margin. Signs are counted likewise. A percentage is null where the mean size is within the margin. Agreement between methods doesn't show that they're right.", "quantities": [{"quantity": "the reaction's energy, in eV", "methods_and_checks": ["Plane-wave PAW DFT. rev-vdW-DF2 made the structures and vibrations, from starts that learned potentials proposed, and r²SCAN+rVV10, optB88-vdW and RPBE are single points on those structures. optB88-vdW is close kin to rev-vdW-DF2, so their agreement shows little, and RPBE has no dispersion, so it binds large fragments too weakly. A star marks what is adsorbed. Each fragment is alone in its cell on a clean face, where a film that grows is crowded and rough. Energies are electronic, with no zero-point energy unless they say so. Against 9 binding energies of H, O and small molecules on Ru, Rh and Ir, derived from measurements, the mean absolute error was 0.33 eV (29% of the mean size) in rev-vdW-DF2, 0.49 (43%) in r²SCAN+rVV10, 0.33 (29%) in optB88-vdW and 0.29 (25%) in RPBE. In rev-vdW-DF2, all of them were too strong. RPBE's error is mostly that of NH₃ and two alkanes, which it binds too weakly or not at all. In rev-vdW-DF2, 7 differences between them of over 0.2 eV (0.61 on average) were 25% off, and 100% had the right sign. So rev-vdW-DF2 missed our pass mark (0.2 eV and 25%, with differences under 50% off and 85% right in sign). Trends between faces are barely tested. No measured case had a halogen, a precursor or a large ligand, or was on Mo or a compound. In all 26 whole reactions that were checked against tabulated enthalpies (of metal halides, carbonyls and RuO₄), all four methods put the way from the gaseous precursor to the film too far uphill, by a mean 1.6 to 1.9 eV a molecule (47% to 57% of the mean size). Their spread doesn't show this error, and how it's shared among the steps is unknown."], "members": [{"member": "Al₃Sc(111)", "rev-vdW-DF2": -0.72, "r²SCAN+rVV10": -0.73, "optB88-vdW": -0.64, "RPBE": -0.54}, {"member": "Al₃Ta(110)", "rev-vdW-DF2": -0.18, "r²SCAN+rVV10": -0.2, "optB88-vdW": -0.21, "RPBE": -0.34}, {"member": "Al₃Ti(110)", "rev-vdW-DF2": -0.7, "r²SCAN+rVV10": -0.75, "optB88-vdW": -0.58, "RPBE": -0.53}, {"member": "γ-TiAl(110)", "rev-vdW-DF2": -0.27, "r²SCAN+rVV10": -0.27, "optB88-vdW": -0.28, "RPBE": -0.37}], "agreement": {"margin": 0.05, "all methods but RPBE": {"on_each_member's_sign": {"agree": 4, "disagree": 0}, "on_each_pair's_order": {"agree": 5, "disagree": 0, "too_close_to_tell": 1}}, "all methods": {"on_each_member's_sign": {"agree": 4, "disagree": 0}, "on_each_pair's_order": {"agree": 4, "disagree": 0, "too_close_to_tell": 2}}, "r²SCAN+rVV10 against rev-vdW-DF2": {"on_each_member's_sign": {"agree": 4, "disagree": 0}, "on_each_pair's_order": {"agree": 5, "disagree": 0, "too_close_to_tell": 1}, "mean_difference": -0.02, "mean_absolute_difference_as_percent_of_the_mean_size": 4.3, "mean_absolute_difference_in_changes_between_members_as_percent_of_their_mean_size": 7.8}, "optB88-vdW against rev-vdW-DF2": {"on_each_member's_sign": {"agree": 4, "disagree": 0}, "on_each_pair's_order": {"agree": 5, "disagree": 0, "too_close_to_tell": 1}, "mean_difference": 0.04, "mean_absolute_difference_as_percent_of_the_mean_size": 12.8, "mean_absolute_difference_in_changes_between_members_as_percent_of_their_mean_size": 26.3}, "RPBE against rev-vdW-DF2": {"on_each_member's_sign": {"agree": 4, "disagree": 0}, "on_each_pair's_order": {"agree": 4, "disagree": 0, "too_close_to_tell": 2}, "mean_difference": 0.0225, "mean_absolute_difference_as_percent_of_the_mean_size": 32.6, "mean_absolute_difference_in_changes_between_members_as_percent_of_their_mean_size": 62.9}}}, {"quantity": "the barrier, as the rise from the reactants to the highest of them, the top and the products, in eV", "methods_and_checks": ["Plane-wave PAW DFT. rev-vdW-DF2 made the structures and vibrations, from starts that learned potentials proposed, and r²SCAN+rVV10, optB88-vdW and RPBE are single points on those structures. optB88-vdW is close kin to rev-vdW-DF2, so their agreement shows little, and RPBE has no dispersion, so it binds large fragments too weakly. A star marks what is adsorbed. Each fragment is alone in its cell on a clean face, where a film that grows is crowded and rough. Energies are electronic, with no zero-point energy unless they say so. Against 15 barriers of small molecules on Ru, Rh, Ir and NiAl, derived from measurements (three are those of functionals that match molecular beams, one of them RPBE), the mean absolute error was 0.41 eV (46% of the mean size) in rev-vdW-DF2, 0.50 (55%) in r²SCAN+rVV10, 0.35 (39%) in optB88-vdW and 0.16 (18%) in RPBE. On average rev-vdW-DF2 put the 7 from the gas 0.56 eV (77%) too low, the 5 splittings on the surface 0.29 eV (31%) too low and the 3 recombinations 0.28 eV (22%) too high. In rev-vdW-DF2, 29 differences between them of over 0.2 eV (0.87 on average) were 58% off, and 86% had the right sign. So rev-vdW-DF2 missed our pass mark (0.2 eV and 25%, with differences under 50% off and 85% right in sign). RPBE met it. Trends between faces are barely tested. No measured case had a halogen, a precursor or a large ligand, or was on Mo or a silicide. In all 26 whole reactions that were checked against tabulated enthalpies (of metal halides, carbonyls and RuO₄), all four methods put the way from the gaseous precursor to the film too far uphill, by a mean 1.6 to 1.9 eV a molecule (47% to 57% of the mean size). Their spread doesn't show this error, and how it's shared among the steps is unknown."], "members": [{"member": "Al₃Sc(111)", "rev-vdW-DF2": 0.28, "r²SCAN+rVV10": 0.31, "optB88-vdW": 0.33, "RPBE": 0.39}, {"member": "Al₃Ta(110)", "rev-vdW-DF2": 0.04, "r²SCAN+rVV10": 0.04, "optB88-vdW": 0.03, "RPBE": 0.01}, {"member": "Al₃Ti(110)", "note": "In DFT a rough band between a minimum of the reactants and one of the products showed no saddle above both, so the top is the highest minimum on it. ", "rev-vdW-DF2": 0.0, "r²SCAN+rVV10": 0.0, "optB88-vdW": 0.0, "RPBE": 0.0}, {"member": "γ-TiAl(110)", "note": "The reactants are still whole on both sides of this saddle, so it only changes how they're bound. ", "r²SCAN+rVV10": 1.1, "optB88-vdW": 0.91, "RPBE": 0.82}]}]}